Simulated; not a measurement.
{"fragment": "CH3", "formula": "CH3", "covered_by": "PF3*, 3 in the cell, or 3.0 a nm²", "face": "Rh(111)", "about": "Part of a network of reactions for the thermal atomic layer deposition of Rh on itself. The slab was cut from the crystal at rev-vdW-DF2's lattice (a = 3.811 Å), and is 6.6 Å thick, with its lowest 50% of atoms held. In rev-vdW-DF2's tests of this slab with Cl, CO and an adatom, a finer k-mesh than the energies' moved an energy of adsorption by up to 0.01 eV (0.6%), a wider cell (where the site was the same) by 0.04 eV (2.1%), and more held layers by 0.06 eV (3.0%), where the percentages are of those energies' mean size. The clean slab has no moment in rev-vdW-DF2, but r²SCAN+rVV10 has a magnetic state that is 3 meV an atom lower, which isn't used.", "method": "Plane-wave PAW DFT in our DFT code. rev-vdW-DF2 made the structures and vibrations, from starts that learned potentials proposed, and r²SCAN+rVV10, optB88-vdW and RPBE are single points on those structures. optB88-vdW is close kin to rev-vdW-DF2, so their agreement shows little. RPBE has no dispersion, so it binds large fragments too weakly, to the slab and to each other. A star marks what is adsorbed. Energies are electronic, with no zero-point energy unless they say so. PET-MAD ran with D3 dispersion. The slab is Rh64, with its lowest 32 atoms held, in a cell of 1.01 nm² by 22.5 Å, with a dipole correction. Its k-mesh is 2×2 shifted for structures and 3×3 shifted for energies, which are extrapolated from a Gaussian smearing of 0.2 eV. Each energy had a search for lower electronic states. rev-vdW-DF2's also tested for a magnet, and the other methods have spin only where it found one. In a bond or a structure the slab's atoms are marked (s) and the layer's (l), and z is from the slab's highest atom under the layer alone. Atoms count as bonded within 1.22 times the sum of their covalent radii plus 0.1 Å, and hollows of different stacking aren't told apart. Wavenumbers are with the slab held still, so by the reduced mass the stretch of a bond to one of its atoms is too low, by up to about half where that atom is much the lighter. The layer is held still too, so the stretch of a heavy atom's bond to one of its light atoms can be several times too low. The layer's copies are spectators, and whatever the equation names is added to them. Every structure has that same count, which stay whole on the slab but are arranged anew, and its energy is taken against the layer alone, as its own search arranged it, which needn't be the lowest way. What is added can squeeze the spectators into the rest of a small cell, which can cost more than on a wide face at this coverage. Only a metal atom that is added, bare or in a complex, may bond to spectators, and not if one of its ligands is their like. Any other bond to one counts as another species, and so as another step. Whether such a layer would form, or last at a process's temperature, isn't tested here.", "the_layer_alone_in_rev-vdW-DF2": {"copies_by_their_bonds": {"P to 1 Rh": 3}}, "known_errors": ["Against 9 binding energies of H, O and small molecules on Ru, Rh and Ir, derived from measurements, the mean absolute error was 0.33 eV (29% of the mean size) in rev-vdW-DF2, 0.49 (43%) in r²SCAN+rVV10, 0.33 (29%) in optB88-vdW and 0.29 (25%) in RPBE. In rev-vdW-DF2, all of them were too strong. RPBE's error is mostly that of NH₃ and two alkanes, which it binds too weakly or not at all. In rev-vdW-DF2, 7 differences between them of over 0.2 eV (0.61 on average) were 25% off, and 100% had the right sign. So rev-vdW-DF2 missed our pass mark (0.2 eV and 25%, with differences under 50% off and 85% right in sign). Trends between faces are barely tested. No measured case had a halogen, a precursor or a large ligand, or was on Mo or a compound.", "That check is of clean faces. Among spectators only two values were checked, water's binding among O on Ru and CO's barrier to burning among O on Rh (with 0.44 of a layer, against the measured 0.5), and the mean absolute error was 0.18 eV (20% of the mean size) in rev-vdW-DF2, 0.33 (37%) in r²SCAN+rVV10, 0.18 (21%) in optB88-vdW and 0.27 (30%) in RPBE. These are too few for a pass.", "A lower arrangement may exist. A fragment that is no step's reactant has seldom had such a start.", "Of 161 random states and tops on covered faces, a search twice as long from another seed found one lower by over 0.1 eV for 29 (18%), by 1.12 eV at most, and only a higher one for 25. It found one for 1 of the 2 that had none.", "In 14 random cases with no spin in the narrower cells, VASP's r²SCAN+rVV10 gave the saddles' heights over their two ends within 0.008 eV of this program's on average (1.0% of their mean size), and 0.04 eV at worst."], "search": "The learned potential PET-MAD relaxed 72 starts, and then 32 changes to the lowest. Another learned potential relaxed the lowest again. DFT relaxed 5 of the proposed structures.", "reaction": "CH3(g) → CH3*", "its_energy_eV": {"covered": {"rev-vdW-DF2": -2.12, "r²SCAN+rVV10": -2.11, "optB88-vdW": -2.0, "RPBE": -1.33, "range": "0.79 eV, 42% of their mean size (0.12 eV without RPBE)", "signs": "agree"}, "clean": {"rev-vdW-DF2": -2.13, "r²SCAN+rVV10": -2.13, "optB88-vdW": -1.99, "RPBE": -1.41}}, "rise_from_the_clean_face_eV": {"rev-vdW-DF2": 0.01, "r²SCAN+rVV10": 0.02, "optB88-vdW": 0.0, "RPBE": 0.09, "range": "0.09 eV, of values near zero (0.02 eV without RPBE)", "signs": "too near zero to tell"}, "in_rev-vdW-DF2": {"bonded": "C to 3 Rh", "bonded_on_the_clean_face": "C to 3 Rh", "bonds_to_the_slab_Å": {"C1–Rh(s)": [2.22, 2.28, 2.29]}, "own_bonds_Å": {"C1–H2": 1.12, "C1–H3": 1.12, "C1–H4": 1.13}, "bader_charge_e": -0.16, "bader_charges_e": {"C1": -0.34, "H2": 0.05, "H3": 0.07, "H4": 0.06}, "work_function_eV": {"the_layer_alone": 5.61, "with_it": 5.38}, "wavenumbers_cm-1": "192 210 340 404 437 457 1167 1268 1276 2692 2762 2809", "to_the_nearest_spectators_Å": ["H3–F(l) 2.40", "H2–P(l) 3.31", "H2–F(l) 3.75"], "structure_Å": "C1 0.00 0.00 1.50; H2 0.90 0.50 1.94; H3 -0.89 0.50 1.95; H4 0.00 -1.05 1.91; Rh(s) 0.01 -1.50 -0.15; Rh(s) -1.35 0.85 -0.14; Rh(s) 1.36 0.85 -0.14; F(l) -2.20 2.20 3.03; P(l) 2.73 3.25 2.13; F(l) 4.02 -1.33 2.92"}, "run_times": ["a search for a fragment's layers with the learned potential PET-MAD (96 atoms): 1,648 s on 16 vCPUs (AMD EPYC).", "anneals by molecular dynamics, and relaxations with a learned potential, and not DFT (76 atoms): 96 s on one shared H100.", "relaxations with a learned potential, and not DFT, 2 runs (76 to 80 atoms): 1 to 3 s each on one shared H100.", "rev-vdW-DF2 relaxation of a slab in our DFT code, 9 runs (76 to 80 atoms): 51 to 264 s each on 16 vCPUs (AMD EPYC, Intel Xeon).", "rev-vdW-DF2 single point on a slab in our DFT code, with a search for lower electronic states, 4 runs (76 to 80 atoms): 48 to 385 s each on 16 vCPUs (AMD EPYC, Intel Xeon).", "a search for a fragment's poses with the learned potential PET-MAD (68 atoms): 104 s on 16 vCPUs (AMD EPYC).", "a search for a fragment's poses among spectators with the learned potential PET-MAD (80 atoms): 380 s on 16 vCPUs (Intel Xeon).", "r²SCAN+rVV10 single point on a slab in our DFT code, with a search for lower electronic states, 2 runs (76 to 80 atoms): 117 to 182 s each on 16 vCPUs (AMD EPYC).", "optB88-vdW single point on a slab in our DFT code, with a search for lower electronic states, 2 runs (76 to 80 atoms): 39 to 80 s each on 16 vCPUs (AMD EPYC).", "RPBE single point on a slab in our DFT code, with a search for lower electronic states, 2 runs (76 to 80 atoms): 44 to 57 s each on 16 vCPUs (AMD EPYC).", "rev-vdW-DF2 force constants of an adsorbate by finite differences in our DFT code (80 atoms): 694 s on 16 vCPUs (Intel Xeon)."]}